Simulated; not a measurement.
{"formula": "Nb6MoIr", "space_group": "Amm2", "property": "Mössbauer parameters", "of": {"nucleus": "193Ir"}, "method": {"name": "r²SCAN", "program": "dft", "known_error": "These runs use's own PAW data, which differ from the ground state's."}, "notes": ["Spin–orbit coupling is left out, which can move the gradients at and beside Ir. In our tests it moved some heavy elements' by next to nothing, and Bi's in Bi₂Se₃ by over half."], "structure": {"cell": {"a": 4.566, "b": 6.483, "c": 9.205}, "sites": [["Nb", "2a", 0, 0, 0], ["Nb", "2b", 0.5, 0, 0.2493], ["Nb", "4d", 0, 0.2497, 0.2501], ["Nb", "4e", 0.5, 0.2468, 0.4998], ["Mo", "2a", 0, 0, 0.5], ["Ir", "2b", 0.5, 0, 0.7504]], "relaxed_in": "r²SCAN", "starting_structure": "a calculated one from the Alexandria database"}, "values": {"sites": {"Ir": {"isomer_shift_mm_per_s": 1.5, "quadrupole_splitting_mm_per_s": 0.63, "Vzz_1e21_V_per_m2": 3.81, "asymmetry": 0.65, "Vzz_axis": "along a"}}}, "ground_state": {"method": "r²SCAN", "program": "dft", "energy_above_hull_meV_per_atom": 25, "magnetic_order": "none"}, "notes_on_the_results": {"notes": ["The parameters are for atoms at rest. Velocities are for the γ ray of 73 keV. The splitting has the sign of eQVzz, for the ground level's tabulated quadrupole moment Q of +751 mb (Stone, IAEA, INDC(NDS)-0833, 2021).", "At Ir, a coarser mesh of k-points changes the quadrupole splitting by 0.06 mm/s.", "By Löwdin's projections in the DFT code, Ir's d orbitals hold 7.80 electrons, and dxy + dx²−y² − (dxz + dyz)/2 − dz² is +0.01, with z along the axis of Vzz. These counts move charge from anions to cations, so they compare only between sites with like neighbours, and to about 0.03 electron. A positive imbalance makes Vzz more positive, but uneven p orbitals, which aren't counted, often outweigh it.", "The isomer shift is against Ir metal, from the density at the nucleus by a straight line that is fitted to the measured shifts of 7 sites. So few sites make the known error itself unsure, and five of them are complex ions, which we calculated in salts of our own choice."]}, "run_times": {"this_property": ["r²SCAN single point with electric field gradients (8 atoms, 2,808 k-points): 2.6 min on 4 vCPUs (Intel Xeon).", "r²SCAN single point with electric field gradients on a coarser k-mesh as a check (8 atoms, 1,408 k-points): 1.8 min on 4 vCPUs (Intel Xeon).", "r²SCAN single point (8 atoms, 672 k-points): 42 s on 4 vCPUs (AMD EPYC).", "Together these used 20 vCPU-minutes."]}}